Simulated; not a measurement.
{"formula": "Rb2MnGeBr6", "space_group": "Fm-3m", "property": "Bader charges", "method": {"name": "r²SCAN+U+rVV10 (U = 1.7 eV on Mn), with Bader's analysis of the density", "program": "our DFT code", "known_error": "In our tests on over 100 crystals, our DFT code's and VASP's mean charges of an element differed by 0.01 e in the median, and by about 0.3 e at most, in perchlorates, where our DFT code's match a calculation with all the electrons."}, "notes": ["A Bader charge is not an oxidation state: in a salt it's usually smaller, and in an alloy it also counts how the atoms share the space.", "Our own script averages the atoms' charges, and gives any maximum of the density on a bond between two like atoms of a non-metal or metalloid to those atoms.", "The remaining notes are on the crystal's structure and ground state.", "In our tests on five chlorides and bromides, the gap in r²SCAN with a U was up to 1.5 eV too narrow.", "r²SCAN+U+rVV10 can choose the wrong magnetic order, or give one to a crystal that really has none."], "structure": {"cell": {"a": 10.8}, "sites": [["Rb", "8c", 0.25, 0.25, 0.25], ["Mn", "4a", 0, 0, 0], ["Ge", "4b", 0.5, 0.5, 0.5], ["Br", "24e", 0.2459, 0, 0]], "relaxed_in": "r²SCAN+U+rVV10 (U = 1.7 eV on Mn)", "starting_structure": "a calculated one from the Alexandria database"}, "values": {"mean_charges_e": {"Rb": 0.88, "Mn": 1.35, "Ge": 1.04, "Br": -0.69}, "mean_basin_volumes_Å3": {"Rb": 30.6, "Mn": 11.9, "Ge": 16.5, "Br": 37.6}}, "ground_state": {"method": "r²SCAN+U+rVV10", "program": "our DFT code", "energy_above_hull_meV_per_atom": 36, "magnetic_order": "antiferromagnetic"}, "run_times": {"this_property": ["Our DFT code, r²SCAN+U+rVV10 single point with Bader charges (20 atoms, 64 k-points, spin-polarised): 45 s on 16 vCPUs (Intel Xeon)."]}}